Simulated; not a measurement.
{"formula": "MnNi4Au", "space_group": "F-43m", "property": "orbital make-up of the electronic states", "method": {"name": "r²SCAN, with Löwdin's projections of the states", "program": "our DFT code", "known_error": "In our tests on 61 crystals, our DFT code and VASP agreed within 0.05 eV on a centre and 1 point on a share nine times in ten, but another choice of orbitals often changes a share by 10 to 60% of itself, and typically moves a centre by 0.1 eV, or by 0.3 for an early metal's d and 0.7 for a metal's p."}, "notes": ["Our DFT code projects the states on free atoms' orbitals, made orthogonal by Löwdin's method, and our own script averages over energy, so counts and shares are approximate.", "A shell's centre is the mean energy of the middle 80% of its filled states, over all its element's atoms, and its marks are the means around their 10% and 90% points. Its count includes its share of the bonds, so a formally empty shell has one too.", "Energies are from the Fermi level, and states are counted down to −12 eV. A shell may have gaps between its marks, so its centre is a mean and needn't be a level. Weight in a distant band can pull a mark far out, and the centre too.", "Densities of states are of both spins, and are converged to about 5%, except beside narrow peaks and in dips. Those at the Fermi level are averaged over about 0.1 eV, so beside a steep edge they take in its tail.", "The rest of the states lies in shells that aren't named, such as most elements' outer s, or in no orbital, as between the atoms. Most metals' empty p shells aren't projected on, so their neighbours' counts and shares take in part of that weight.", "These states are calculated without spin–orbit coupling, which would split Au 5d.", "The remaining notes are on the crystal's structure and ground state.", "r²SCAN can give a metal moments that are too large, or that the real one lacks, and can choose the wrong order."], "values": {"filled_shells": {"Mn 3d": {"electrons_per_atom": 5.6, "centre_eV": -2.83, "lower_mark_eV": -4.7, "upper_mark_eV": -1.1}, "Ni 3d": {"electrons_per_atom": 8.9, "centre_eV": -1.91, "lower_mark_eV": -4.0, "upper_mark_eV": -0.5}, "Au 5d": {"electrons_per_atom": 9.7, "centre_eV": -4.96, "lower_mark_eV": -6.0, "upper_mark_eV": -2.1}}, "states_at_the_fermi_level_per_eV_per_atom": 0.89, "mean_states_per_eV_per_atom_in_ranges_from_the_fermi_level": {"−1.5 to 0 eV": 2.05, "−0.3 to 0 eV": 1.05, "0 to 0.3 eV": 0.74, "0 to 1.5 eV": 0.53}, "shares_at_the_fermi_level_percent": {"Ni 3d": 75, "Mn 3d": 8, "Au 5d": 2, "the rest": 15}, "states_at_the_fermi_level_per_eV_per_atom_of_its_element": {"Mn 3d": 0.43, "Ni 3d": 1.0, "Au 5d": 0.11}}, "structure": {"cell": {"a": 6.66}, "sites": [["Mn", "4a", 0, 0, 0], ["Ni", "16e", 0.6249, 0.6249, 0.6249], ["Au", "4c", 0.25, 0.25, 0.25]], "relaxed_in": "r²SCAN", "starting_structure": "a calculated one from the Alexandria database"}, "ground_state": {"method": "r²SCAN", "program": "our DFT code", "energy_above_hull_meV_per_atom": 87, "magnetic_order": "ferromagnetic"}, "notes_on_the_results": {"notes": ["Within 1.5 eV of the Fermi level the density of states, per eV and atom and averaged over about 0.1 eV, is highest (3.42) at −1.15 eV. It stays above half of that from −1.38 to −0.78 eV. Within 1.5 eV of the Fermi level it is lowest (0.44) at +1.00 eV."]}, "run_times": {"this_property": ["Our DFT code, r²SCAN single point with density of states (6 atoms, 9×9×9 k-mesh, 17×17×17 k-mesh for the density of states, spin-polarised): 83 s on 4 vCPUs (AMD EPYC)."]}}